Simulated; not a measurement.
{"formula": "Np(PO4)Cl", "space_group": "C2/m", "property": "electric field gradients and quadrupole couplings", "method": {"name": "r²SCAN+U (U = 1 eV on Np)", "program": "dft", "known_error": "In our tests on 74 crystals, none a known magnet or with a U, 83 quadrupole couplings lay typically 10% from the measured ones, but small ones can be far off, and in four salts with nearly degenerate d orbitals Fe's Mössbauer splittings were mostly 1.6 to 3 times too large."}, "notes": ["The gradients are for atoms at rest. Vzz is the tensor's principal value of largest size. A coupling is the size of eQVzz/h, for the isotope's tabulated quadrupole moment Q (Stone, IAEA, INDC(NDS)-0833, 2021). A site's number counts its element's sites in the structure's order.", "Spin–orbit coupling is left out, which can move the gradients at and beside Np. In our tests it moved some heavy elements' by next to nothing, and Bi's in Bi₂Se₃ by over half.", "The gradients are those of the magnetic state, whose order, uneven filling of the orbitals or slight distortion can give a site a gradient or an asymmetry that the structure's symmetry forbids. Where it makes a site's atoms differ, the largest is given. An NQR line leaves out the hyperfine field of that order, which would split it.", "The remaining notes are on the crystal's structure and ground state.", "The ground state's moments on neptunium are the spins alone, without the orbital moments that spin–orbit coupling brings. The real moments on neptunium, and their order, may be quite different, or they may vanish.", "r²SCAN+U can choose the wrong magnetic order, or give one to a crystal that really has none."], "caution": "The crystal's structure or ground state is in some doubt; see the notes after the results.", "values": {"sites": {"Np": {"Vzz_1e21_V_per_m2": null}, "P": {"Vzz_1e21_V_per_m2": 2.15, "asymmetry": 0.77}, "O1": {"Vzz_1e21_V_per_m2": 9.39, "asymmetry": 0.24, "isotope": "17O", "quadrupole_coupling_size_MHz": 5.81, "highest_NQR_line_MHz": 1.72}, "O2": {"Vzz_1e21_V_per_m2": 9.72, "asymmetry": 0.17, "isotope": "17O", "quadrupole_coupling_size_MHz": 6.01, "highest_NQR_line_MHz": 1.79}, "O3": {"Vzz_1e21_V_per_m2": 9.05, "asymmetry": 0.47, "isotope": "17O", "quadrupole_coupling_size_MHz": 5.6, "highest_NQR_line_MHz": 1.62}, "Cl": {"Vzz_1e21_V_per_m2": 5.77, "asymmetry": 0.76, "Vzz_axis": "at 27° to its shortest bond (to Np)", "isotope": "35Cl", "quadrupole_coupling_size_MHz": 11.4, "highest_NQR_line_MHz": 6.22}}}, "structure": {"cell": {"a": 9.715, "b": 6.899, "c": 6.486, "beta": 104.1}, "sites": [["Np", "4i", 0.2361, 0, 0.1523], ["P", "4i", 0.3649, 0, 0.7372], ["O", "4i", 0.2882, 0, 0.5027], ["O", "4i", 0.4757, 0, 0.2329], ["O", "8j", 0.1855, 0.3253, 0.1468], ["Cl", "4i", 0.0215, 0, 0.7616]], "relaxed_in": "r²SCAN+U (U = 1 eV on Np)", "starting_structure": "a calculated one from the Alexandria database"}, "ground_state": {"method": "r²SCAN+U", "program": "dft", "energy_above_hull_meV_per_atom": 0, "magnetic_order": "antiferromagnetic"}, "notes_on_the_results": {"notes": ["In 10²¹ V/m², Vzz comes out as +8.12 (asymmetry 0.54) at Np. That isn't given as a value, since the f shell may be partly filled, and this calculation can't be relied on for which of its orbitals are filled.", "By Löwdin's projections, Cl's p orbital along the axis of Vzz holds 1.70 electrons, and the two across it 1.83 each on average. These counts move charge from anions to cations, so they compare only between sites with like neighbours, and to about 0.03 electron. In our tests an imbalance of under 0.2 electron followed the gradient poorly.", "The remaining notes are on the crystal's structure and ground state.", "The electrons with a U may settle in several states, and this is the lowest that a search found in this cell."]}, "run_times": {"this_property": ["r²SCAN+U single point with electric field gradients (28 atoms, 96 k-points, spin-polarised): 41 s on 16 vCPUs (Intel Xeon).", "r²SCAN+U single point (28 atoms, 96 k-points, spin-polarised): 60 s on 16 vCPUs (Intel Xeon).", "Together these used 27 vCPU-minutes."]}}